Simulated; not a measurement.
{"formula": "Ga2S3", "space_group": "Cc", "property": "the optical frequencies, with the atoms that move in each", "method": {"name": "lattice dynamics at Γ, starting from the crystal as relaxed in rev-vdW-DF2", "program": "VASP 6.6.1", "run_in": "rev-vdW-DF2", "as_run": ["VASP calculated the vibrations at Γ from displacements in rev-vdW-DF2, for the relaxed crystal."], "in_general": "The harmonic frequencies at the zone centre of the primitive cell are calculated in the ground state's own method and magnetic order, for a metal or an insulator. They leave out the longitudinal shift, anharmonicity and the rest of the zone, so they can't show that a crystal is stable. Against 15 or more crystals' measurements, r²SCAN's and HSE06's highest frequency was typically 2 or 3% off, more if soft. Our DFT code gives the force constants, or VASP the forces on displaced atoms, from which our own scripts take them. The scripts impose the crystal's symmetry and the acoustic sum rule, and find the modes."}, "notes": ["VASP calculated the vibrations at Γ from displacements in rev-vdW-DF2, for the relaxed crystal."], "structure": {"cell": {"a": 11.166, "b": 6.425, "c": 7.077, "beta": 121.02}, "sites": [["Ga", "4a", 0, 0.0675, 0], ["Ga", "4a", 0.1587, 0.4031, 0.4912], ["S", "4a", 0.0235, 0.4181, 0.1067], ["S", "4a", 0.2073, 0.0846, 0.6335], ["S", "4a", 0.3619, 0.4012, 0.1141]], "relaxed_in": "rev-vdW-DF2", "starting_structure": "a measured one from the Crystallography Open Database"}, "values": {"lowest_optical_vibration_at_Γ_in_cm⁻¹": 68, "highest_vibration_at_Γ_without_the_longitudinal_shift_in_cm⁻¹": 382}, "notes_on_the_results": {"notes": ["Optical vibrations at Γ in cm⁻¹, each with the element that has the largest share of its kinetic energy: 68 (56% Ga), 78 (64% Ga), 83 (69% S), 95 (73% Ga), 109 (78% Ga), 110 (64% S), 135 (59% Ga), 140 (67% Ga), 141 (54% Ga), 150 (66% Ga), 169 (52% S), 226 (87% S), 258 (53% Ga), 270 (58% S), 280 (58% S), 288 (70% S), 302 (80% S), 308 (85% S), 311 (79% S), 313 (80% S), 325 (94% S), 326 (87% S), 329 (95% S), 370 (69% S), 372 (66% S), 382 (77% S), 382 (77% S). In a polar crystal these are the transverse frequencies.", "Each element's frequency in cm⁻¹, if one of its atoms moved in every primitive cell, all in step, with the other atoms held, as a root mean square over sites and directions: Ga 199 and S 269. The root mean square of all the frequencies at Γ, with the three acoustic ones as zero, is 244 cm⁻¹."]}, "run_times": {"this_calculation": ["VASP, rev-vdW-DF2 forces in one displaced cell for Γ phonons, 30 runs (10 atoms, 72 k-points): 1.9 to 4.1 min each on 16 vCPUs, summing to 90 min."]}}